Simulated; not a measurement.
{"formula": "Ba3Ge2Bi2", "space_group": "Immm", "property": "Bader charges", "method": {"name": "r²SCAN+rVV10, with Bader's analysis of the density", "program": "our DFT code", "known_error": "In our tests on over 100 crystals, our DFT code's and VASP's mean charges of an element differed by 0.01 e in the median, and by about 0.3 e at most, in perchlorates, where our DFT code's match a calculation with all the electrons."}, "notes": ["Sites are numbered by element in the order of the structure's list, and are given only where an element's atoms differ by 0.05 e or more.", "A Bader charge is not an oxidation state: in a salt it's usually smaller, and in an alloy it also counts how the atoms share the space.", "Our own script averages the atoms' charges, and gives any maximum of the density on a bond between two like atoms of a non-metal or metalloid to those atoms.", "Electrons between the atoms, as in an electride, count as an atom's unless the density has a maximum there.", "The values leave out spin–orbit coupling."], "values": {"mean_charges_e": {"Ba": 1.23, "Ge": -0.68, "Bi": -1.16}, "charges_of_unlike_sites_e": {"Ba1": 1.3, "Ba2": 1.2}, "mean_basin_volumes_Å3": {"Ba": 31.7, "Ge": 31.4, "Bi": 49.4}}, "structure": {"cell": {"a": 4.982, "b": 5.151, "c": 19.991}, "sites": [["Ba", "2a", 0, 0, 0], ["Ba", "4j", 0.5, 0, 0.3219], ["Ge", "4i", 0, 0, 0.436], ["Bi", "4j", 0.5, 0, 0.138]], "relaxed_in": "r²SCAN+rVV10", "starting_structure": "a calculated one from the Alexandria database"}, "ground_state": {"method": "r²SCAN+rVV10", "program": "our DFT code", "energy_above_hull_meV_per_atom": 138, "magnetic_order": "none"}, "run_times": {"this_property": ["Our DFT code, r²SCAN+rVV10 single point with Bader charges (7 atoms, 392 k-points): 30 s on 4 vCPUs (Intel Xeon)."]}}